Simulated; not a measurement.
{"formula": "Sc2Co3Sn", "space_group": "P6_3/mmc", "property": "Bader charges", "method": {"name": "r²SCAN, with Bader's analysis of the density", "program": "our DFT code", "known_error": "In our tests on over 100 crystals, our DFT code's and VASP's mean charges of an element differed by 0.01 e in the median, and by about 0.3 e at most, in perchlorates, where our DFT code's match a calculation with all the electrons."}, "notes": ["A Bader charge is not an oxidation state: in a salt it's usually smaller, and in an alloy it also counts how the atoms share the space.", "Our own script averages the atoms' charges, and gives any maximum of the density on a bond between two like atoms of a non-metal or metalloid to those atoms.", "Electrons between the atoms, as in an electride, count as an atom's unless the density has a maximum there.", "The values leave out spin–orbit coupling.", "The remaining notes are on the crystal's structure and ground state.", "r²SCAN puts the magnetic metals Cr, Fe and Co too low in energy beside many of their compounds, so one that has been made can seem unstable, most of all where that element is among its competing phases.", "r²SCAN can give a metal moments that are too large, or that the real one lacks, and can choose the wrong order."], "structure": {"cell": {"a": 5.09, "c": 8.49}, "sites": [["Sc", "4f", "1/3", "2/3", 0.0741], ["Co", "6h", 0.8207, 0.6414, 0.25], ["Sn", "2a", 0, 0, 0]], "relaxed_in": "r²SCAN", "starting_structure": "a guess, made by putting other elements into another crystal's structure, and relaxing or resizing it with learned potentials"}, "values": {"mean_charges_e": {"Sc": 1.48, "Co": -0.69, "Sn": -0.9}, "mean_basin_volumes_Å3": {"Sc": 11.4, "Co": 16.4, "Sn": 23.1}}, "ground_state": {"method": "r²SCAN", "program": "our DFT code", "energy_above_hull_meV_per_atom": 41, "magnetic_order": "ferromagnetic"}, "run_times": {"this_property": ["Our DFT code, r²SCAN single point with Bader charges (12 atoms, 600 k-points, spin-polarised): 30 s on 16 vCPUs (AMD EPYC)."]}}